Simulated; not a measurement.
{"formula": "HfO2", "space_group": "P2_1/c", "property": "the gap, split-off energies, and Rashba and valley splittings of an insulator", "method": {"name": "a study of the band edges with spin–orbit coupling, starting from the crystal as relaxed in r²SCAN", "program": "dft", "settings": {"functional": "r2SCAN"}, "run_in": "r²SCAN with spin–orbit coupling", "as_run": ["The DFT code calculated the crystal again in r²SCAN with spin–orbit coupling, self-consistently and with no atom moved."], "in_general": "The DFT code finds the band edges self-consistently with spin–orbit coupling, on the ground state's structure. A Rashba or other linear coefficient is half the slope at which the spins' branches part, from where time reversal joins them. In r²SCAN, split-off energies lie typically 5% under the measurements in Carrier and Wei (arXiv:cond-mat/0403409). One giant Rashba splitting matches Sakano's photoemission (arXiv:1205.3005). The gaps are too narrow. The DFT code gives the levels and spins. Our own scripts take their differences and slopes, and take the crystal field out of a split-off energy by Hopfield's model."}, "notes": ["The DFT code calculated the crystal again in r²SCAN with spin–orbit coupling, self-consistently and with no atom moved.", "The crystal has an inversion, which with time reversal keeps every level twofold, so no band's spins are split."], "structure": {"cell": {"a": 5.114, "b": 5.181, "c": 5.296, "beta": 99.49}, "sites": [["Hf", "4e", 0.2238, 0.0419, 0.2919], ["O", "4e", 0.0521, 0.7424, 0.5214], ["O", "4e", 0.4302, 0.1665, 0.6558]], "relaxed_in": "r²SCAN", "starting_structure": "a measured one from the Crystallography Open Database"}, "values": {"band_gap_with_spin–orbit_coupling_in_r²SCAN_in_eV": 4.59, "split-off_energy_of_the_valence_edge_in_r²SCAN_in_eV": null, "spin_splitting_at_the_valence_edge_in_r²SCAN_in_meV": 0, "linear_coefficient_of_the_valence_edge's_spin_splitting_in_r²SCAN_in_eV_Å": 0, "share_of_Rashba's_pattern_in_the_valence_edge's_spins_in_r²SCAN_in_%": 0, "share_of_the_valence_edge's_spins_on_one_axis_in_r²SCAN_in_%": null, "overall_share_of_the_valence_edge's_spins_on_one_axis_in_r²SCAN_in_%": null, "split-off_energy_of_the_conduction_edge_in_r²SCAN_in_eV": null, "spin_splitting_at_the_conduction_edge_in_r²SCAN_in_meV": 0, "linear_coefficient_of_the_conduction_edge's_spin_splitting_in_r²SCAN_in_eV_Å": 0, "share_of_Rashba's_pattern_in_the_conduction_edge's_spins_in_r²SCAN_in_%": 0, "share_of_the_conduction_edge's_spins_on_one_axis_in_r²SCAN_in_%": null, "overall_share_of_the_conduction_edge's_spins_on_one_axis_in_r²SCAN_in_%": null, "valley_splitting_of_the_valence_edge_in_r²SCAN_in_meV": 0}, "notes_on_the_results": {"notes": ["Band gap with the coupling: 4.59 eV, indirect, from Γ to the zone-boundary point k = (0.5, 0, 0), against 4.59 eV without it. At the conduction edge's k-point the direct gap is only 89 meV wider. Here k is in the reciprocal axes of the conventional cell.", "Without the coupling, neither edge is a threefold level that lies clear of the other bands, so no split-off energy is given."]}, "run_times": {"this_calculation": ["r²SCAN+SOC single point with band energies (12 atoms, 72 k-points, with a search for the band edges over many further k-points): 3.7 min on 16 vCPUs (AMD EPYC)."]}}